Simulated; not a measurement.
{"series": "Loss of NiPr2 from Bi(NiPr2)Z2 as a radical, in the gas", "what_changes": "the ligand Z, which stays", "about": "These values are gathered from the members' own records, and the series may have further members that aren't given here. A pair of members is compared in the methods that have both. The methods disagree on it if two put it in opposite orders, each by more than any stated margin, and it's otherwise too close to tell if one is within that margin. Signs are counted likewise. A percentage is null where the mean size is within the margin. Agreement between methods doesn't show that they're right.", "quantities": [{"quantity": "the reaction's enthalpy at 298 K, in kJ/mol", "methods_and_checks": ["Single points, in Gaussian bases, on PBE0-D3(BJ) structures, with shared vibrational and spin–orbit terms. CCSD(T) is in a triple-zeta basis, with MP2's correction to quadruple zeta. A member may never have been made. The check that follows covers only the members that are marked as within it. On 36 measured main-group bond enthalpies (nearly all to H, halogens or alkyls, and none of them to Ga or In), ωB97M-V is off by a mean of 10 kJ/mol (3.1%), and passes the marks that were set beforehand."], "members": [{"member": "BiH2(NiPr2) (Z = H)", "ωB97M-V": 151.7, "PBE0-D3(BJ)": 146.9, "r²SCAN-D4": 131.9, "ωB97M(2)": 162.1, "CCSD(T)": 159.9}, {"member": "BiMe2(NiPr2) (Z = Me)", "ωB97M-V": 171.9, "PBE0-D3(BJ)": 164.4, "r²SCAN-D4": 149.9, "ωB97M(2)": 181.8, "CCSD(T)": 179.1}, {"member": "BiCl2(NiPr2) (Z = Cl)", "ωB97M-V": 179.8, "PBE0-D3(BJ)": 175.5, "r²SCAN-D4": 163.5, "ωB97M(2)": 193.7, "CCSD(T)": 191.3}, {"member": "Bi(NiPr2)3 (Z = NiPr2, diisopropylamido)", "ωB97M-V": 159.5, "PBE0-D3(BJ)": 150.1, "r²SCAN-D4": 131.7, "ωB97M(2)": 164.3}], "agreement": {"margin": 4.0, "all methods": {"on_each_member's_sign": {"agree": 4, "disagree": 0}, "on_each_pair's_order": {"agree": 5, "disagree": 0, "too_close_to_tell": 1}}, "PBE0-D3(BJ) against ωB97M-V": {"on_each_member's_sign": {"agree": 4, "disagree": 0}, "on_each_pair's_order": {"agree": 5, "disagree": 0, "too_close_to_tell": 1}, "mean_difference": -6.5, "mean_absolute_difference_as_percent_of_the_mean_size": 3.9, "mean_absolute_difference_in_changes_between_members_as_percent_of_their_mean_size": 18.6}, "r²SCAN-D4 against ωB97M-V": {"on_each_member's_sign": {"agree": 4, "disagree": 0}, "on_each_pair's_order": {"agree": 5, "disagree": 0, "too_close_to_tell": 1}, "mean_difference": -21.5, "mean_absolute_difference_as_percent_of_the_mean_size": 13.0, "mean_absolute_difference_in_changes_between_members_as_percent_of_their_mean_size": 38.0}, "ωB97M(2) against ωB97M-V": {"on_each_member's_sign": {"agree": 4, "disagree": 0}, "on_each_pair's_order": {"agree": 5, "disagree": 0, "too_close_to_tell": 1}, "mean_difference": 9.75, "mean_absolute_difference_as_percent_of_the_mean_size": 5.9, "mean_absolute_difference_in_changes_between_members_as_percent_of_their_mean_size": 28.7}, "CCSD(T) against ωB97M-V": {"on_each_member's_sign": {"agree": 3, "disagree": 0}, "on_each_pair's_order": {"agree": 3, "disagree": 0}, "mean_difference": 8.97, "mean_absolute_difference_as_percent_of_the_mean_size": 5.3, "mean_absolute_difference_in_changes_between_members_as_percent_of_their_mean_size": 15.3}}}, {"quantity": "the length of the bond that breaks, in Å", "methods_and_checks": ["Relaxed in PBE0-D3(BJ), in the DFT code. On 33 measured gas-phase bond lengths, PBE0-D3(BJ) is off by a mean of 0.009 Å (0.5%), and passes the marks that were set beforehand."], "members": [{"member": "BiH2(NiPr2) (Z = H)", "PBE0-D3(BJ)": 2.136}, {"member": "BiMe2(NiPr2) (Z = Me)", "PBE0-D3(BJ)": 2.138}, {"member": "BiCl2(NiPr2) (Z = Cl)", "PBE0-D3(BJ)": 2.087}, {"member": "Bi(NiPr2)3 (Z = NiPr2, diisopropylamido)", "PBE0-D3(BJ)": 2.154}]}]}